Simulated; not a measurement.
{"formula": "LaFePoO6", "space_group": "P-31c", "property": "band gap", "method": {"name": "HSE06, without phonons or spin–orbit coupling, but for the values that name the coupling", "program": "dft", "known_error": "In our tests on 44 magnetic insulators of 3d metals, HSE06 missed the measured gap, mostly an edge of absorption, by 0.7 eV on average, and was usually too wide."}, "notes": ["Whether the gap is direct is judged in the zone of the magnetic cell, which is twice as large as the crystal's primitive cell and folds its bands.", "Excitations within a partly filled d shell can absorb light far below this gap.", "That is with the moments along c, and is only an estimate, since a magnet's band edges may be other states in the two methods.", "The remaining notes are on the crystal's structure and ground state.", "Nearly all the compounds of Po from which the hull is built are copies of like elements' compounds, so a missing competing phase is likelier than usual.", "r²SCAN+U can choose the wrong magnetic order, or give one to a crystal that really has none."], "structure": {"cell": {"a": 5.338, "c": 10.458}, "sites": [["La", "2b", 0, 0, 0], ["Fe", "2c", "1/3", "2/3", 0.25], ["Po", "2d", "2/3", "1/3", 0.25], ["O", "12i", -0.0015, 0.3673, 0.6418]], "relaxed_in": "r²SCAN+U (U = 2.5 eV on Fe)", "starting_structure": "a guess, made by putting other elements into another crystal's structure, with its cell estimated from like compounds, by learned potentials and a fit to DFT's volumes"}, "values": {"band_gap_eV": 2.73, "gap_type": "indirect", "least_direct_gap_eV": 2.86, "band_gap_with_spin_orbit_eV": 2.76, "sizes_of_the_largest_moments_within_atomic_spheres_μB": {"Fe": 4.06}}, "ground_state": {"method": "r²SCAN+U", "program": "dft", "energy_above_hull_meV_per_atom": 38, "band_gap_eV": 1.72, "band_gap_with_spin_orbit_eV": 1.76, "magnetic_order": "antiferromagnetic"}, "notes_on_the_results": {"notes": ["The gap with spin–orbit coupling is HSE06's, plus the 0.03 eV that the coupling adds to the gap in r²SCAN+U on this structure."]}, "run_times": {"this_property": ["HSE06 single point with band energies (36 atoms, 16 k-points, bands at 7 k-points, spin-polarised): 3.1 min on 32 vCPUs (Intel Xeon)."]}}